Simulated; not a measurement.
{"formula": "Cs2TlUI8", "space_group": "P-1", "property": "relaxed structure and formation energy", "method": {"name": "r²SCAN+U (U = 1 eV on uranium)", "program": "dft", "known_error": "On oxides and halides of Ce and uranium in our tests, it missed measured formation enthalpies by 0.04 eV per atom on average."}, "notes": ["A learned potential took the relaxation's first steps, and DFT finished it. No distortion of lower symmetry was looked for, except any that an order of spins or orbitals brings, so the crystal may be unstable against one.", "The values with spin–orbit coupling rest on a further run, with no atom moved and the spins started along c. All the others leave it out.", "The hull is built from a list of measured and predicted phases of these elements, in the same method. Most of those were relaxed by a learned potential and then loosely by DFT, which in a few left the potential's cell as it was.", "The energies of the metals with a U, and of O₂, F₂ and Cl₂, each have a shift that is fitted to measured formation enthalpies.", "A label such as I1 counts that element's sites, in the structure's order.", "The formation energy is relative to bcc Cs, hcp Tl, uranium's fitted energy and solid I₂.", "Our list of phases has no other structure of this formula, so none was compared.", "The moments on uranium are the spins alone, without the orbital moment, which opposes the spin and is usually as large or larger. The real moments on uranium, and their order, may be quite different, or they may vanish.", "Uranium has no stable isotope, so this crystal is radioactive.", "Its gap is called direct or indirect in the zone of the magnetic cell, which is twice as large as the crystal's primitive cell and folds its bands.", "The formation energy isn't corrected for spin–orbit coupling.", "In our tests on UO₂, CeO₂ and CeF₃, the gap in r²SCAN+U was about 1 to 3 eV too narrow (against the measured gaps in Chen and Kaltsoyannis, J. Phys. Chem. C 126, 11426, 2022; Lukens et al., Chemical Science, 2023; and Itoh et al., Journal of Luminescence, 2009).", "r²SCAN+U can choose the wrong magnetic order, or give one to a crystal that really has none."], "caution": "Some of these results are doubtful; see the notes after them.", "values": {"formation_energy_eV_per_atom": -1.147, "energy_above_hull_meV_per_atom": 91, "band_gap_eV": 0.36, "gap_is_direct": false, "least_direct_gap_eV": 0.4, "density_g_per_cm3": 4.55, "volume_Å3_per_atom": 52.43, "magnetic_order": "antiferromagnetic", "kind_of_order_is_decided_in_this_method": true, "net_moment_μB_per_formula_unit": 0.0, "band_gap_with_spin_orbit_eV": 0.32, "dimensions_of_bonding": 3, "is_polar": false, "nearest_neighbours_Å": {"U–I": 2.94, "Tl–I": 3.36, "Cs–I": 3.75}, "neighbours": {"Cs": "7 I at 3.75 to 4.12 Å", "Tl": "6 I (2 at 3.36, 2 at 3.69 and 2 at 3.70 Å)", "U": "6 I (2 at 2.94, 2 at 2.95 and 2 at 2.97 Å) [UI₆ octahedron]", "I1 and I4": "1 U at 2.95 to 2.97 Å, 1 Tl at 3.69 to 3.70 Å and 1 Cs at 3.96 to 4.05 Å", "I2": "1 U at 2.94 Å and 2 Cs at 3.96 and 4.12 Å", "I3": "1 Tl at 3.36 Å and 3 Cs (1 at 3.75, 1 at 3.83 and 1 at 3.84 Å)"}, "lowest_mixture_of_other_formulas": [{"formula": "Cs2UI6", "space_group": "Fm-3m", "share_of_atoms": 0.75, "formation_energy_eV_per_atom": -1.478, "structure_is_by_analogy": true}, {"formula": "TlI3", "space_group": "Pnma", "share_of_atoms": 0.167, "formation_energy_eV_per_atom": -0.398, "structure_is_from": "the Materials Project"}, {"formula": "TlI", "space_group": "Cmcm", "share_of_atoms": 0.083, "formation_energy_eV_per_atom": -0.754, "structure_is_from": "the Materials Project"}], "energy_above_that_mixture_meV_per_atom": 91}, "structure": {"cell": {"a": 7.362, "b": 9.436, "c": 10.203, "alpha": 93.52, "beta": 112.23, "gamma": 103.48}, "sites": [["Cs", "2i", 0.1551, 0.5473, 0.7973], ["Tl", "1a", 0, 0, 0], ["U", "1b", 0, 0, 0.5], ["I", "2i", 0.2083, 0.8724, 0.3469], ["I", "2i", 0.255, 0.2971, 0.5196], ["I", "2i", 0.2726, 0.3558, 0.1186], ["I", "2i", 0.3009, 0.9759, 0.7839]], "relaxed_in": "r²SCAN+U (U = 1 eV on uranium)", "before_relaxation": {"source": "a calculated one from the Alexandria database", "space_group": "P-1", "cell": {"a": 7.403, "b": 9.589, "c": 10.298, "alpha": 93.72, "beta": 110.96, "gamma": 102.91}, "sites": [["Cs", "2i", 0.1631, 0.5448, 0.8001], ["Tl", "1a", 0, 0, 0], ["U", "1b", 0, 0, 0.5], ["I", "2i", 0.206, 0.8734, 0.3462], ["I", "2i", 0.2504, 0.2886, 0.5157], ["I", "2i", 0.265, 0.3533, 0.1146], ["I", "2i", 0.2923, 0.9712, 0.7746]]}}, "notes_on_the_results": {"notes": ["Through its 6 I, Tl shares edges with 2 U. Through its 6 I, U shares edges with 2 Tl. That count leaves out Cs.", "Occupations of the f shells' natural orbitals, out of 1 for each spin, with U = 1 eV on uranium: U, majority 1.00, 0.43, 0.36, 0.31, 0.07, 0.06 × 2 and minority 0.13, 0.12 × 2, 0.06, 0.05 × 2, 0.00. These 5f orbitals are found without spin–orbit coupling, which would mix them, so the real states are combinations of them.", "The electrons with a U may settle in several states, and this is the lowest that a search found in this cell.", "Spin–orbit coupling changes the gap by at most a third, and on average narrows the direct gaps by under a third of the least one, so the bands are taken not to be inverted by it. Its band edges weren't searched for again with spin–orbit coupling, so its gap with that may be too wide."]}, "run_times": {"relaxation_and_ground_state": ["The learned potential PET-OMat, first guess at the structure, which DFT may not use (12 atoms): 10 s on 4 vCPUs (Intel Xeon).", "r²SCAN+U single point, 3 runs (12 atoms): from 72 s (36 k-points, light settings) to 8.5 min (18 k-points, spin-polarised) on 4 vCPUs (Intel Xeon), summing to 12 min.", "r²SCAN+U single point, 17 runs (spin-polarised): from 25 s (24 atoms, 6 k-points, light settings) to 4.4 min (12 atoms, 96 k-points) on 16 vCPUs (Intel Xeon), summing to 29 min.", "r²SCAN+U search for the lowest filling of the orbitals, 2 runs (spin-polarised, light settings): 2.3 min (24 atoms, 4 k-points) and 5.8 min (12 atoms, 6 k-points) on 4 vCPUs (Intel Xeon).", "r²SCAN+U relaxation, 4 runs (spin-polarised): from 4.6 min (12 atoms, 75 k-points, 2 steps) to 12 min (12 atoms, 36 k-points, 13 steps) on 16 vCPUs (Intel Xeon), summing to 29 min.", "r²SCAN+U single point with band energies, 4 runs (24 atoms, spin-polarised): from 2.9 min (12 k-points, bands at 10 k-points) to 9.9 min (36 k-points, bands at 99 k-points) on 16 vCPUs (Intel Xeon), summing to 24 min.", "r²SCAN+U+SOC single point with band energies (24 atoms, 12 k-points, bands at 10 k-points): 15 min on 32 vCPUs (Intel Xeon).", "Together these used 31 vCPU-hours."]}}